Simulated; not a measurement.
{"material": "AlN with Be on 8.33% of the cation sites and Ge on 8.33% of the cation sites, stress-free", "series": ["AlN with 4 Be on cation sites and 4 X on cation sites, in a cell of 48 formula units, stress-free: the element X changes", "AlN with n Be on cation sites and n Ge on cation sites, in a cell of 48 formula units, stress-free: the number n changes", "AlN with 4 X on cation sites and 4 Ge on cation sites, in a cell of 48 formula units, stress-free: the element X changes"], "method": "Plane-wave PAW DFT in our DFT code, with static nuclei, in a neutral periodic cell of 48 formula units, Al40Be4Ge4N48. Structures were searched with the learned potential PET-MAD, which also proposed the steps, and relaxed on r²SCAN+rVV10's forces at the k-point (¼, ¼, ¼). Values in r²SCAN, PBEsol and LDA are each relaxed again in that functional, on its own lattice, and HSE06's are single points on the r²SCAN+rVV10 structures. Energies, gaps and charges are taken on four k-points that include Γ, after a search for lower electronic states, which also tries spin in the main method, and in the others if the gap is narrow. A gap is between the last filled and the first empty level there, a defect's included. The smooth cutoff is centred at 570 eV, or 510 eV in HSE06. The cell's size and c/a are free, and it keeps its hexagonal shape. The cations are in one fixed quasi-random arrangement. Coordinations are Hoppe's effective ones, with their weighted bond lengths. The dopants' and vacancies' sites aren't searched again in the reversed state, so it can differ in energy. Uniform reversal is a climbing elastic band on which the columns of atoms along c are held in step. The atoms are otherwise free. A barrier is its top over the starting state. That top wasn't tested for a second unstable direction, so a lower way may lie beside it. The polarisation is half the charge that a reversal moves along c, by Berry phases. Those phases, and the images' and the reversed state's energies, are at (¼, ¼, ¼). The steepest slope is the field along c at which the band's own path would run downhill throughout. Nothing is relaxed in a field, so it only estimates the intrinsic coercive field. Real films switch by nuclei and moving walls, at lower fields. The free path holds no atoms, and its barrier depends on the cell's size. It was searched with PET-MAD, on which its way between the saddles rests. The other methods have only the saddle that is highest in the main one.", "known_errors": ["The checks against measurements give mean differences, for r²SCAN+rVV10 unless another method is named. Our marks were set beforehand. A value's is in brackets, and changes between compositions or stresses have to be within 50% of their size, with 80% going the right way.", "The polarisation, against the remanent one of AlScN, AlBN, AlYN, AlGdN, GaScN and ZnMgO films: 7% off on 15 values (mark 10%); the changes are 37% off; 6 of 6 go the right way. This met our marks.", "The steepest slope of a uniform reversal's energy against its polarisation, in stress-free cells, against alloy films' coercive fields: 4.0 times as large on 9 values (mark 50%). This missed our marks. In clamped AlScN it's 6 times. Films switch by nuclei and moving walls.", "That slope's relative changes, against those of coercive fields: the changes are 39% off; 12 of 14 go the right way. This met our marks.", "Barriers have no measured values. Other dopants weren't checked, nor the effects of vacancies.", "VASP's r²SCAN+rVV10 differs by 1% on 6 barriers (of 228 meV per formula unit on average).", "In undoped crystals, on 24 barriers (of 409 meV per formula unit on average), the differences from the RPA are 3% for r²SCAN+rVV10, 4% for r²SCAN, 8% for PBEsol, 4% for LDA and 2% for HSE06.", "The free path is searched twice, the second time harder, and the lower sound one is kept. ", "Our DFT code warns that the Berry phases' mesh is coarse, but 2×2×4 k-points changed 7 polarisations by 0.2% at most.", "Another quasi-random arrangement of the dopants changed 12 uniform barriers by 4% on average, and 19 meV per formula unit at most."], "starting_state": {"r²SCAN+rVV10": {"a_A": 3.087, "c_A": 4.951, "c_over_a": 1.604, "mean_u": 0.3813, "least_and_most_buckling_of_a_column_A": [0.55, 0.64], "volume_per_cation_site_A3": 20.42, "by_element": {"Al": {"coordination": 4.0, "bond_A": 1.883, "bader_charge_e": 2.5}, "Be": {"coordination": 4.0, "bond_A": 1.821, "bader_charge_e": 1.73}, "Ge": {"coordination": 4.0, "bond_A": 1.869, "bader_charge_e": 2.07}, "N": {"coordination": 4.0, "bond_A": 1.878, "bader_charge_e": -2.4}}}, "gap_eV": {"r²SCAN+rVV10": 3.85, "HSE06": 4.71}}, "uniform_reversal": {"by the layered hexagonal structure": {"motion": "Each buckled layer flattens, and buckles the other way.", "barrier_meV_per_formula_unit": {"r²SCAN+rVV10": 257.4, "r²SCAN": 266.2, "PBEsol": 224.4, "LDA": 224.7, "HSE06": 255.0}, "polarisation_uC_per_cm2": {"r²SCAN+rVV10": 137.1, "r²SCAN": 136.8, "PBEsol": 136.0, "LDA": 138.2}, "steepest_slope_as_a_field_there_and_back_MV_per_cm": {"r²SCAN+rVV10": [30.3, 31.0], "r²SCAN": [30.9, 31.7], "PBEsol": [26.6, 27.2], "LDA": [27.1, 27.8]}, "reversed_state's_energy_meV_per_formula_unit": {"r²SCAN+rVV10": 0.0, "r²SCAN": 0.0, "PBEsol": 0.0, "LDA": 0.0}, "r²SCAN+rVV10": {"anions'_mean_travel_against_the_cations_A": 1.174, "effective_charge_of_an_anion_over_that_travel_e": -2.98, "images": {"charge_switched_uC_per_cm2": [0.0, 8.4, 19.9, 36.8, 60.9, 93.9, 142.4, 182.0, 214.2, 237.8, 254.3, 265.8, 274.2], "energy_meV_per_formula_unit": [0.0, 18.3, 62.0, 123.2, 187.6, 237.1, 257.8, 241.2, 191.0, 125.0, 63.3, 18.6, 0.0], "largest_force_left_eV_per_A": 0.06}}, "top": {"r²SCAN+rVV10": {"a_A": 3.249, "c_A": 4.218, "c_over_a": 1.298, "mean_u": 0.5043, "least_and_most_buckling_of_a_column_A": [-0.03, -0.01], "volume_per_cation_site_A3": 19.28, "by_element": {"Al": {"coordination": 4.5, "bond_A": 1.932, "bader_charge_e": 2.53}, "Be": {"coordination": 3.4, "bond_A": 1.818, "bader_charge_e": 1.75}, "Ge": {"coordination": 4.4, "bond_A": 1.901, "bader_charge_e": 2.18}, "N": {"coordination": 4.4, "bond_A": 1.921, "bader_charge_e": -2.43}}}, "gap_eV": {"r²SCAN+rVV10": 2.89, "HSE06": 3.74}}}}, "lowest_free_path_found": {"search": "PET-MAD relaxed 10 paths, towards 1 reversed state. The one that was kept, by its r²SCAN+rVV10 top, began as the route by the layered hexagonal structure, taken by single columns. It has 18 high summits in PET-MAD, of which r²SCAN+rVV10 refined 1.", "barrier_meV_per_formula_unit": {"r²SCAN+rVV10": 85.1, "r²SCAN": 81.3, "PBEsol": 83.5, "LDA": 86.9, "HSE06": 81.7}, "r²SCAN+rVV10": {"barrier_eV_per_cell": 4.08, "barrier_over_the_lowest_uniform_one": 0.33, "columns_at_the_top": {"under a fifth of the way": 13, "on their way": 1, "over four fifths of the way": 10}}, "top": {"r²SCAN+rVV10": {"a_A": 3.095, "c_A": 5.022, "c_over_a": 1.622, "mean_u": 0.4833, "least_and_most_buckling_of_a_column_A": [-0.64, 0.65], "volume_per_cation_site_A3": 20.84, "by_element": {"Al": {"coordination": 3.9, "bond_A": 1.879, "bader_charge_e": 2.5}, "Be": {"coordination": 3.9, "bond_A": 1.815, "bader_charge_e": 1.73}, "Ge": {"coordination": 4.0, "bond_A": 1.864, "bader_charge_e": 2.08}, "N": {"coordination": 3.9, "bond_A": 1.873, "bader_charge_e": -2.4}}}, "gap_eV": {"r²SCAN+rVV10": 3.48, "HSE06": 4.31}}}, "changes": {"from": "AlN, stress-free", "the barrier to uniform reversal by the layered hexagonal structure, in meV per formula unit": {"r²SCAN+rVV10": 31.2, "r²SCAN": 31.4, "PBEsol": 29.9, "LDA": 30.6, "HSE06": 31.4, "methods_agree_on_the_sign": "yes"}, "the barrier on the lowest free path found, in meV per formula unit": {"r²SCAN+rVV10": -9.9, "r²SCAN": -10.1, "PBEsol": -9.0, "LDA": -9.1, "HSE06": -10.3, "methods_agree_on_the_sign": "yes"}, "the polarisation that reverses by the layered hexagonal structure, in μC/cm²": {"r²SCAN+rVV10": 2.1, "r²SCAN": 2.1, "PBEsol": 2.2, "LDA": 2.2, "methods_agree_on_the_sign": "yes"}}, "r²SCAN+rVV10_structure_at_the_top_by_the_layered_hexagonal_structure": {"cell_A": [[9.748, 0.0, 0.0], [0.0, 11.256, 0.0], [0.0, 0.0, 8.436]], "fractional_positions": {"Al": "0.9990 0.9977 0.9684; 0.1686 0.2485 0.9680; 0.0019 0.1657 0.2194; 0.1680 0.4153 0.2140; 0.0027 0.9977 0.4701; 0.1701 0.2458 0.4705; 0.0017 0.1650 0.7191; 0.1692 0.4159 0.7246; 0.0002 0.5013 0.9614; 0.1691 0.7513 0.9581; 0.0005 0.6679 0.2193; 0.1708 0.9189 0.2230; 0.0013 0.5015 0.4772; 0.1701 0.7527 0.4799; 0.0029 0.6683 0.7192; 0.1730 0.9187 0.7157; 0.3370 0.0006 0.9701; 0.4997 0.2498 0.9643; 0.3352 0.1632 0.2234; 0.4971 0.4138 0.2149; 0.4981 0.2487 0.4738; 0.3355 0.1654 0.7158; 0.3382 0.5015 0.9518; 0.4993 0.7550 0.9548; 0.5009 0.9217 0.2192; 0.4958 0.7547 0.4841; 0.4977 0.9209 0.7189; 0.8309 0.2441 0.9629; 0.6624 0.1633 0.2143; 0.6624 0.0006 0.4722; 0.8318 0.2469 0.4755; 0.6623 0.1654 0.7233; 0.8314 0.4145 0.7195; 0.6618 0.4976 0.9539; 0.8320 0.7540 0.9614; 0.8288 0.9211 0.2154; 0.6622 0.4984 0.4849; 0.8337 0.7525 0.4775; 0.6619 0.6654 0.7190; 0.8293 0.9209 0.7228", "Be": "0.3350 0.9988 0.4691; 0.5006 0.4123 0.7246; 0.3351 0.6685 0.7237; 0.6640 0.9984 0.9648", "Ge": "0.3327 0.6651 0.2152; 0.3371 0.5010 0.4877; 0.8340 0.4159 0.2187; 0.6670 0.6667 0.2195", "N": "0.9999 0.9989 0.2216; 0.1672 0.2512 0.2232; 0.9997 0.1669 0.4702; 0.1703 0.4184 0.4740; 0.0011 0.9988 0.7212; 0.1667 0.2505 0.7199; 0.0006 0.1665 0.9727; 0.1678 0.4187 0.9685; 0.9986 0.4989 0.2223; 0.1679 0.7490 0.2238; 0.0007 0.6676 0.4715; 0.1745 0.9191 0.4718; 0.9989 0.4996 0.7208; 0.1759 0.7452 0.7193; 0.9999 0.6677 0.9715; 0.1652 0.9146 0.9711; 0.3343 0.9992 0.2073; 0.4999 0.2494 0.2223; 0.3340 0.1596 0.4713; 0.4969 0.4181 0.4590; 0.3343 0.0020 0.7355; 0.4990 0.2588 0.7205; 0.3335 0.1698 0.9720; 0.4999 0.4174 0.9825; 0.3308 0.5008 0.2230; 0.5023 0.7483 0.2234; 0.3344 0.6639 0.4586; 0.4894 0.9184 0.4712; 0.3395 0.5043 0.7205; 0.4923 0.7465 0.7203; 0.3353 0.6673 0.9828; 0.5101 0.9182 0.9713; 0.6662 0.0007 0.2355; 0.8324 0.2524 0.2204; 0.6660 0.1703 0.4725; 0.8333 0.4169 0.4707; 0.6645 0.0007 0.7076; 0.8339 0.2494 0.7225; 0.6654 0.1602 0.9696; 0.8321 0.4163 0.9720; 0.6697 0.5010 0.2240; 0.8305 0.7489 0.2211; 0.6650 0.6666 0.4717; 0.8350 0.9157 0.4719; 0.6608 0.4959 0.7195; 0.8315 0.7488 0.7221; 0.6655 0.6649 0.9712; 0.8262 0.9199 0.9706"}}, "run_times": ["one route's r²SCAN+rVV10 relaxations and elastic bands in our DFT code, with starts and steps from PET-MAD (96 atoms): 557 s on 8 vCPUs (AMD EPYC 9755).", "a search for paths with PET-MAD, and its r²SCAN+rVV10 saddles in our DFT code, 2 runs (96 atoms): 2,923 to 5,610 s each on 16 vCPUs (Intel Xeon 6975P-C, Intel Xeon Platinum 8124M).", "r²SCAN+rVV10 single points in our DFT code, with a search for lower electronic states and Bader charges (96 atoms): 441 s on 8 vCPUs (Intel Xeon 6975P-C).", "the phases, bands and saddle relaxed again in r²SCAN, in our DFT code, with steps from PET-MAD (96 atoms): 253 s on 8 vCPUs (AMD EPYC 9755).", "r²SCAN single points in our DFT code, with a search for lower electronic states (96 atoms): 82 s on 8 vCPUs (AMD EPYC 9755).", "the phases, bands and saddle relaxed again in PBEsol, in our DFT code, with steps from PET-MAD (96 atoms): 287 s on 8 vCPUs (AMD EPYC 9755).", "PBEsol single points in our DFT code, with a search for lower electronic states (96 atoms): 54 s on 8 vCPUs (AMD EPYC 9755).", "the phases, bands and saddle relaxed again in LDA, in our DFT code, with steps from PET-MAD (96 atoms): 326 s on 8 vCPUs (AMD EPYC 9755).", "LDA single points in our DFT code, with a search for lower electronic states (96 atoms): 47 s on 8 vCPUs (AMD EPYC 9755).", "HSE06 single points in our DFT code, with a search for lower electronic states (96 atoms): 46 s on one H100.", "r²SCAN+rVV10 single points in our DFT code, with a search for lower electronic states and Berry phases (96 atoms): 179 s on 8 vCPUs (AMD EPYC 9755).", "r²SCAN single points in our DFT code, with a search for lower electronic states and Berry phases (96 atoms): 145 s on 8 vCPUs (AMD EPYC 9755).", "PBEsol single points in our DFT code, with a search for lower electronic states and Berry phases (96 atoms): 97 s on 8 vCPUs (AMD EPYC 9755).", "LDA single points in our DFT code, with a search for lower electronic states and Berry phases (96 atoms): 103 s on 8 vCPUs (AMD EPYC 9755)."]}